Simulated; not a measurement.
{"formula": "Ba2PdAu", "space_group": "P4/mmm", "property": "Bader charges", "method": {"name": "r²SCAN, with Bader's analysis of the density", "program": "our DFT code", "known_error": "In our tests on over 100 crystals, our DFT code's and VASP's mean charges of an element differed by 0.01 e in the median, and by about 0.3 e at most, in perchlorates, where our DFT code's match a calculation with all the electrons."}, "notes": ["A Bader charge is not an oxidation state: in a salt it's usually smaller, and in an alloy it also counts how the atoms share the space.", "Our own script averages the atoms' charges, and gives any maximum of the density on a bond between two like atoms of a non-metal or metalloid to those atoms.", "Electrons between the atoms, as in an electride, count as an atom's unless the density has a maximum there.", "The values leave out spin–orbit coupling."], "caution": "The crystal's structure or ground state is in some doubt; see the notes after the results.", "structure": {"cell": {"a": 3.927, "c": 7.834}, "sites": [["Ba", "2g", 0, 0, 0.2409], ["Pd", "1c", 0.5, 0.5, 0], ["Au", "1d", 0.5, 0.5, 0.5]], "relaxed_in": "r²SCAN", "starting_structure": "a calculated one from the Alexandria database"}, "values": {"mean_charges_e": {"Ba": 1.2, "Pd": -1.25, "Au": -1.15}, "mean_basin_volumes_Å3": {"Ba": 26.8, "Pd": 32.3, "Au": 34.9}}, "ground_state": {"method": "r²SCAN", "program": "our DFT code", "energy_above_hull_meV_per_atom": 36, "magnetic_order": "none"}, "notes_on_the_results": {"notes": ["The remaining notes are on the crystal's structure and ground state.", "The crystal lies 36 meV per atom above another structure of this formula, one from OQMD in space group P2_1/m."]}, "run_times": {"this_property": ["Our DFT code, r²SCAN single point with Bader charges (4 atoms, 1,728 k-points): 30 s on 4 vCPUs (Intel Xeon)."]}}